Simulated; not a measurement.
{"formula": "Th9PuO20", "space_group": "P-1", "property": "magnetic ordering temperature, exchange couplings and magnons", "method": {"name": "r²SCAN+U (U = 1 eV on Pu) fit to collinear orders' energies, with a classical Monte Carlo", "program": "The DFT code and UppASD 6.0.2", "known_error": "Our tests had too few crystals with such spins to give its error."}, "notes": ["These values belong to the calculated collinear order, which may well not be the real one, and another order would have others.", "The couplings are from the energies of collinear orders, with the relaxed crystal held. 14 runs were made, in cells of up to 60 atoms. The k-meshes have 12 to 18 points.", "The Curie–Weiss temperature is much rougher than an ordering temperature, and can have the wrong sign where couplings compete.", "With the same couplings, quantum spins S would have mean-field and Curie–Weiss temperatures (S + 1)/S times as large as these classical ones.", "With a U the couplings and magnons may still be too strong. Classical spins order too low, which can hide that in the temperature.", "The remaining notes are on the crystal's structure and ground state.", "r²SCAN+U can choose the wrong magnetic order, or give one to a crystal that really has none."], "caution": "Some of these results are doubtful; see the notes after them.", "values": {"curie_temperature_K": null}, "structure": {"cell": {"a": 6.843, "b": 7.894, "c": 8.826, "alpha": 102.92, "beta": 97.46, "gamma": 106.76}, "sites": [["Th", "1a", 0, 0, 0], ["Th", "2i", 0.1991, 0.4001, 0.3983], ["Th", "2i", 0.1993, 0.8987, 0.3985], ["Th", "2i", 0.399, 0.799, 0.8007], ["Th", "2i", 0.4004, 0.3014, 0.8011], ["Pu", "1c", 0, 0.5, 0], ["O", "2i", 0.0493, 0.2305, 0.8534], ["O", "2i", 0.0497, 0.7209, 0.8525], ["O", "2i", 0.1496, 0.1752, 0.5506], ["O", "2i", 0.1509, 0.6751, 0.5504], ["O", "2i", 0.2447, 0.6221, 0.2451], ["O", "2i", 0.2479, 0.1247, 0.2495], ["O", "2i", 0.3482, 0.575, 0.9505], ["O", "2i", 0.3485, 0.0743, 0.9494], ["O", "2i", 0.451, 0.0258, 0.6504], ["O", "2i", 0.4513, 0.525, 0.6504]], "relaxed_in": "r²SCAN+U (U = 1 eV on Pu)", "starting_structure": "a guess, made by putting other elements into another crystal's structure, and relaxing or resizing it with learned potentials"}, "ground_state": {"method": "r²SCAN+U", "program": "dft", "energy_above_hull_meV_per_atom": 5, "magnetic_order": "ferromagnetic", "kind_of_order_is_decided_in_this_method": false}, "notes_on_the_results": {"notes": ["Because of the f moments of Pu, none of the figures below is given as a value.", "They are fitted to E = −Σ J e·e over pairs of unit vectors, so a positive J favours parallel spins. There are 4 couplings, out to 8.8 Å, which take in those of longer bonds. The fit misses the energies by 0.00 meV per spin, where those energies span 0.06 meV per spin. The spins are Pu 4.0 μB, by the orders' net moments. Spin–orbit coupling is left out, and the functional describes the f moments of Pu badly, so what follows may be far from the truth. One of the orders lies 0.06 meV per spin below the calculated order.", "The chief couplings in meV, each with the first atom's number of such neighbours: Pu–Pu −0.03 (2 at 6.84 Å), 0.00 (2 at 7.89 Å), 0.00 (4 at 8.83 Å).", "All of one atom's couplings add up to: Pu −0.06 meV.", "Cooled in UppASD, the model ends in another collinear order, 0.06 meV per spin below this order. In that state the Pu–Pu pairs at 6.84 Å that are parallel in this order have a mean cosine of −1.00, and the Pu–Pu pairs at 7.89 Å that are parallel in this order have a mean cosine of −1.00.", "In a classical Monte Carlo (UppASD) the cooled state orders at 0.11 K, against 0.25 K in mean field. That state isn't the collinear order that was calculated. The Curie–Weiss temperature is −0.23 K for these classical spins.", "The remaining notes are on the crystal's structure and ground state.", "The ground state's moments on plutonium are the spins alone, without the orbital moments that spin–orbit coupling brings. The real moments on plutonium, and their order, may be quite different, or they may vanish.", "The magnetic order is undecided, since the lowest states are too close to rank with confidence."]}, "run_times": {"this_property": ["r²SCAN+U single point, 14 runs (60 atoms, spin-polarised): from 68 s (12 k-points) to 4.3 min (18 k-points) on 16 vCPUs (Intel Xeon), summing to 32 min.", "UppASD, classical Heisenberg Monte Carlo temperature scan with the model's ground state (1 spin and 4 couplings per cell, supercells of some thousands of spins): 47 s on 16 vCPUs (AMD EPYC).", "Together these used 8.6 vCPU-hours."]}}